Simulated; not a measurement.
{"formula": "Cs2Pd3S4", "space_group": "Fmmm", "property": "spin–orbit splittings at the band edges", "method": {"name": "r²SCAN with spin–orbit coupling", "program": "dft", "known_error": "In our tests on 11 semiconductors with no atom heavier than tellurium, r²SCAN's split-off energies were typically 5% under the measured ones (in Carrier and Wei, arXiv:cond-mat/0403409), while its gaps are usually too narrow, and its spin splittings have had only one test against measurement (Sakano et al., arXiv:1205.3005)."}, "notes": ["The bands, and so the gap, were made self-consistent with spin–orbit coupling, with no atom moved.", "The crystal has an inversion, which with time reversal keeps every level twofold, so no band's spins are split.", "Coordinates of k are in the reciprocal axes of the conventional cell.", "The remaining notes are on the crystal's structure and ground state.", "The gap in r²SCAN+rVV10 is typically 20 to 30% too narrow, by our tests."], "structure": {"cell": {"a": 6.281, "b": 10.658, "c": 13.931}, "sites": [["Cs", "8i", 0, 0, 0.3388], ["Pd", "4a", 0, 0, 0], ["Pd", "8e", 0.25, 0.25, 0], ["S", "16m", 0, 0.1681, 0.1096]], "relaxed_in": "r²SCAN+rVV10", "starting_structure": "a measured one from the Crystallography Open Database"}, "values": {"r²SCAN_gap_without_the_coupling_eV": 1.51, "r²SCAN_gap_with_the_coupling_eV": 1.5, "valence_top_at": "zone-boundary point k = (0, 1, 1)", "conduction_bottom_at": "near k = (0.39, 0, 1)", "valence_spin_splitting_meV": 0, "valence_spin_splitting_coefficient_α_eV_Å": 0, "conduction_spin_splitting_meV": 0, "conduction_spin_splitting_coefficient_α_eV_Å": 0}, "ground_state": {"method": "r²SCAN+rVV10", "program": "dft", "energy_above_hull_meV_per_atom": 0, "magnetic_order": "none"}, "notes_on_the_results": {"notes": ["Without the coupling, neither edge is a threefold level that lies clear of the other bands, so no split-off energy is given.", "The remaining notes are on the crystal's structure and ground state.", "The crystal's relaxation began in space group C2/m with 9 atoms in the primitive cell, and ended within 0.03 Å of the higher symmetry of space group Fmmm."]}, "run_times": {"this_property": ["r²SCAN single point, 2 runs (9 atoms): 5 s (45 k-points) and 17 s (180 k-points) on 4 vCPUs (AMD EPYC).", "r²SCAN single point with band energies (9 atoms, 45 k-points, bands at 112 k-points): 8 s on 16 vCPUs (AMD EPYC).", "r²SCAN single point with band energies, 2 runs (9 atoms, 45 k-points): 10 s (bands at 17 k-points) and 13 s (bands at 56 k-points) on 4 vCPUs (AMD EPYC).", "r²SCAN+SOC single point with band energies (9 atoms, 45 k-points, with a search for the band edges over many further k-points): 14 s on 16 vCPUs (AMD EPYC).", "Together these used 8.9 vCPU-minutes."]}}